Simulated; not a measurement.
{"formula": "Cu2AlF6", "space_group": "Pnnm", "property": "relaxed structure and formation energy", "method": {"name": "r²SCAN+U (U = 3 eV on Cu)", "program": "dft", "known_error": "On oxides, oxysalts and halides of mono- and divalent Cu in our tests, each left out of the fit of its elements' energies, it missed measured formation enthalpies by 0.02 eV per atom on average. Its competing phases and elements may have used any of our builds. Put on one zero, their energies agreed within 0.13 meV per atom in nine of ten, but about one magnetic run in fifty ended in another state."}, "notes": ["The hull is built from a list of measured and predicted phases of these elements, in the same method. Most of those were relaxed by a learned potential and then loosely by DFT, which in a few left the potential's cell as it was.", "The energies of the metals with a U, and of O₂, F₂ and Cl₂, each have a shift that is fitted to measured formation enthalpies.", "A label such as F1 counts that element's sites, in the structure's order.", "The formation energy is relative to Cu's fitted energy, fcc Al and F₂'s fitted energy.", "Our list of phases has no other structure of this formula, so none was compared.", "In our tests on five chlorides and bromides, the gap in r²SCAN with a U was up to 1.5 eV too narrow. We have tested no fluoride, whose gap may be several eV too narrow.", "r²SCAN+U can choose the wrong magnetic order, or give one to a crystal that really has none."], "caution": "Some of these results are doubtful; see the notes after them.", "values": {"formation_energy_eV_per_atom": -2.573, "energy_above_hull_meV_per_atom": 93, "band_gap_eV": 0.11, "gap_is_direct": true, "least_direct_gap_eV": 0.11, "density_g_per_cm3": 4.07, "volume_Å3_per_atom": 12.15, "magnetic_order": "ferromagnetic", "kind_of_order_is_decided_in_this_method": false, "net_moment_μB_per_formula_unit": 1.0, "dimensions_of_bonding": 3, "is_polar": false, "nearest_neighbours_Å": {"Al–F": 1.81, "Cu–F": 1.99}, "neighbours": {"Cu": "6 F (2 at 1.99, 2 at 2.11 and 2 at 2.31 Å) [CuF₆ octahedron, uneven bonds, angles 69 to 98°]", "Al": "6 F (4 at 1.81 and 2 at 1.83 Å) [AlF₆ octahedron]", "F1": "1 Al at 1.83 Å and 2 Cu at 2.11 Å", "F2": "1 Al at 1.81 Å and 2 Cu at 1.99 and 2.31 Å"}, "shortest_distances_of_other_pairs_Å": {"Cu–Al": 3.12, "Cu–Cu": 3.27}, "lowest_mixture_of_other_formulas": [{"formula": "CuF2", "space_group": "P2_1/c", "share_of_atoms": 0.5, "formation_energy_eV_per_atom": -1.878, "structure_is_from": "the Materials Project"}, {"formula": "AlF3", "space_group": "R-3c", "share_of_atoms": 0.444, "formation_energy_eV_per_atom": -3.886, "structure_is_from": "the Materials Project"}, {"formula": "Cu", "share_of_atoms": 0.056}], "energy_above_that_mixture_meV_per_atom": 93}, "structure": {"cell": {"a": 4.868, "b": 5.328, "c": 8.431}, "sites": [["Cu", "4e", 0, 0, 0.1937], ["Al", "2c", 0, 0.5, 0], ["F", "4g", 0.1709, 0.1945, 0], ["F", "8h", 0.2238, 0.624, 0.1517]], "relaxed_in": "r²SCAN+U (U = 3 eV on Cu)", "before_relaxation": {"source": "a calculated one from the Alexandria database", "space_group": "Pnnm", "cell": {"a": 4.979, "b": 5.457, "c": 8.447}, "sites": [["Cu", "4e", 0, 0, 0.1946], ["Al", "2c", 0, 0.5, 0], ["F", "4g", 0.1673, 0.1971, 0], ["F", "8h", 0.2227, 0.6213, 0.1529]]}}, "notes_on_the_results": {"notes": ["DFT reaches this structure both by itself and after a learned potential has taken the relaxation's first steps. No distortion of lower symmetry was looked for, except any that an order of spins or orbitals brings, so the crystal may be unstable against one.", "Through its 6 F, Cu shares edges with 1 Cu and 2 Al, and corners with 4 Cu (Cu–F–Cu 120°) and 2 Al. Through its 6 F, Al shares edges with 4 Cu, and corners with 4 Cu.", "The lowest calculated mixture of competing phases rests on the fitted energy of Cu, with which that metal's compounds are usually off by 0.1 eV for each of its atoms, and seldom by over 0.3. Alloys and other metal-rich compounds of Cu are left out in r²SCAN+U, and one of them might lower the mixture.", "The magnetic order is undecided, since the lowest states are too close to rank with confidence.", "Occupations of the d shells' natural orbitals, out of 1 for each spin, with U = 3 eV on Cu: Cu, majority 1.00 × 3, 0.99 × 2 and minority 1.00 × 3, 0.99, 0.57.", "The electrons with a U may settle in several states, and this is the lowest that a search found in this cell.", "The band gap is direct, at the zone-boundary point k = (0, 0.5, 0.5). Both edges of the gap belong to the minority spin. The conduction bands are as low at the zone-boundary point k = (0.5, 0, 0.5), to within 0.01 eV. Here k is in the reciprocal axes of the conventional cell."]}, "run_times": {"relaxation_and_ground_state": ["The learned potential PET-MAD, first guess at the structure, which DFT may not use (18 atoms): 12 s on 4 vCPUs (AMD EPYC).", "r²SCAN+U single point, 13 runs (18 atoms): from 11 s (90 k-points, light settings) to 31 s (90 k-points, spin-polarised, light settings) on 4 vCPUs (AMD EPYC), summing to 4.1 min.", "r²SCAN+U single point, 17 runs (spin-polarised): from 9 s (18 atoms, 90 k-points, light settings) to 30 s (36 atoms, 96 k-points) on 16 vCPUs (AMD EPYC), summing to 4.5 min.", "r²SCAN+U search for the lowest filling of the orbitals, 3 runs (18 atoms, 18 k-points, spin-polarised, light settings): 16 s to 3.7 min each on 4 vCPUs (AMD EPYC), summing to 7.6 min.", "r²SCAN+U relaxation, 2 runs (18 atoms, spin-polarised): 15 s (72 k-points, 5 steps) and 32 s (192 k-points, 8 steps) on 16 vCPUs (AMD EPYC).", "r²SCAN+U single point with band energies, 2 runs (18 atoms, 192 k-points, spin-polarised): 17 s (bands at 34 k-points) and 23 s (bands at 136 k-points) on 16 vCPUs (AMD EPYC).", "Together these used 2.4 vCPU-hours."]}}